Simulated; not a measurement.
{"material": "amorphous W₇₀Si₃₀", "nominal_atomic_percent": {"Si": 30, "W": 70}, "how_its_cells_were_made": "The learned potential PET-MAD-S 1.6 cooled 6 melts of about 100 atoms (starting temperature 3000 to 3200 K) at 33 to 35 K/ps, with its pressure corrected to DFT's, to 45% of their starting temperature, and then to 300 K in a few ps. VASP, in r²SCAN at one k-point, without spin, then relaxed each glass's atoms and volume at 0 K. So fast a quench leaves more disorder than a real glass has, and the composition may really crystallise or unmix.", "cell": "Number 1 of 5. One cell's values scatter about the glass's.", "atoms_in_the_cell": {"Si": 30, "W": 70}, "structure": {"method": "A learned potential's quench, relaxed in r²SCAN by VASP.", "cubic_cell_side_angstrom": 11.485, "positions_angstrom": {"Si": [[11.41, 5.91, 0.21], [1.34, 4.09, 5.05], [2.45, 10.11, 7.94], [9.07, 6.69, 5.8], [4.88, 8.12, 9.65], [4.08, 0.73, 6.04], [9.84, 0.96, 9.1], [3.51, 6.28, 10.68], [5.21, 0.21, 1.55], [0.89, 7.56, 3.32], [7.27, 2.48, 0.92], [8.08, 5.72, 8.47], [0.66, 10.76, 6.5], [7.26, 2.15, 7.23], [4.27, 5.96, 6.28], [1.35, 11.03, 0.12], [8.64, 10.94, 4.76], [10.84, 4.32, 10.03], [9.19, 9.1, 0.41], [7.26, 9.71, 7.8], [6.7, 6.33, 5.43], [3.07, 2.74, 9.71], [5.2, 9.33, 6.33], [7.79, 7.05, 0.75], [3.56, 8.25, 5.13], [10.55, 3.88, 6.23], [3.58, 8.07, 2.68], [6.81, 3.28, 9.48], [2.19, 10.37, 4.02], [7.55, 2.93, 3.28]], "W": [[5.25, 4.63, 4.23], [11.04, 5.9, 4.65], [0.11, 8.68, 11.04], [0.76, 5.12, 2.41], [9.1, 3.36, 8.22], [9.37, 4.53, 2.25], [6.7, 5.03, 1.79], [6.19, 4.47, 7.21], [10.99, 2.88, 3.94], [8.3, 4.73, 11.04], [7.82, 11.37, 0.35], [4.8, 3.97, 11.25], [10.38, 7.4, 1.84], [4.89, 10.53, 8.51], [1.08, 0.8, 2.43], [6.57, 11.47, 6.09], [6.98, 0.42, 3.28], [8.93, 1.84, 5.39], [2.69, 9.0, 10.27], [1.68, 6.0, 6.75], [11.0, 0.08, 4.4], [9.43, 1.4, 2.39], [9.45, 9.92, 9.59], [6.7, 9.39, 1.93], [6.17, 5.92, 10.19], [3.35, 7.85, 7.7], [3.78, 0.84, 3.55], [9.21, 9.99, 2.64], [10.61, 5.82, 7.83], [3.75, 4.9, 8.6], [10.18, 8.82, 5.03], [6.13, 7.32, 7.7], [3.15, 0.23, 10.07], [3.81, 5.32, 1.77], [5.01, 7.62, 0.61], [7.45, 8.75, 5.3], [1.92, 4.35, 11.32], [1.74, 1.47, 5.14], [1.24, 6.45, 9.52], [1.2, 8.46, 5.57], [7.32, 0.35, 9.1], [2.77, 6.08, 4.16], [0.42, 10.92, 9.17], [5.74, 7.18, 3.24], [4.95, 9.93, 3.9], [5.44, 1.46, 10.8], [2.5, 3.23, 2.97], [9.33, 2.35, 11.14], [2.93, 1.8, 0.75], [9.7, 6.94, 10.28], [9.02, 8.02, 7.79], [8.34, 7.02, 3.32], [7.25, 8.68, 10.24], [1.13, 3.78, 8.25], [1.95, 7.32, 0.98], [3.47, 3.47, 6.17], [11.11, 1.56, 7.0], [0.07, 2.82, 1.09], [8.31, 4.48, 4.92], [0.39, 9.7, 2.2], [0.24, 8.5, 8.05], [5.18, 2.73, 2.24], [10.47, 11.43, 0.29], [4.92, 1.99, 8.14], [5.32, 10.21, 11.08], [9.55, 10.76, 7.03], [5.85, 2.33, 5.13], [3.19, 10.16, 1.48], [2.3, 1.15, 7.71], [0.62, 1.93, 10.06]]}}, "density": {"method": "The volume that VASP's r²SCAN gave after the learned potential's quench.", "known_error": "Against 31 measured amorphous metals it was 3% high on average, and its root-mean-square error in a change was 9%.", "g_per_cm3": 15.0}, "resistivity": {"method": "Calculated by the Kubo–Greenwood formula, in r²SCAN without spin, by our plane-wave PAW DFT code, at 500 eV on a shifted 3×3×3 mesh. The formula's delta function is broadened to a half-width of 0.1 eV at 1/e of its height. The conductivity is averaged over the axes. The structure is VASP's relaxed one, with no thermal motion, so the temperature enters only by the Fermi function. Spin–orbit coupling, localisation beyond the cell, and a real sample's impurities, voids and surfaces are left out.", "known_error": "It narrowly missed our bar on 93 measured amorphous metals with under 40% of Mn, Fe and Co. It was about 10% low on average, and the root-mean-square error of the logarithm was 26% (32% among films), against 53% for one constant. By a split made afterwards, the 71 that are based on transition metals give 21% against 28%, with 83% of clearly different pairs in the right order, where our bar is 85%. All ten that measure over 300 µΩ cm came out at 0.4 to 0.7 of that. Only one of the 93 held nitrogen, and none was a boride or phosphide of an early transition metal.", "at_300_k_microohm_cm": 181.0, "at_other_broadenings_microohm_cm": {"0.05 eV": 191.0, "0.2 eV": 181.0, "0.4 eV": 168.0}, "notes_on_the_results": {"cautions": ["Among the checked alloys that were calculated at 100 to 200 µΩ cm, one constant did as well as this method (22%), so a small difference from another such alloy may not be real."]}}, "density_of_states": {"method": "Our sums over the same levels, in r²SCAN without spin, by our plane-wave PAW DFT code, each broadened by exp(−x²/s²) with s = 0.15 eV, and counting both spins.", "known_error": "It wasn't checked against measurements. A measured Sommerfeld coefficient is larger than the bare one, by the electrons' coupling to vibrations and spins.", "at_the_fermi_level_per_ev_and_atom": 0.51}, "run_times": ["r²SCAN ground state and Kubo–Greenwood sums in our DFT code (100 atoms): 169 s on 16 vCPUs (AMD EPYC)."]}